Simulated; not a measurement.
{"formula": "Ca5Zn2Al", "space_group": "I4/mcm", "property": "Bader charges", "method": {"name": "r²SCAN, with Bader's analysis of the density", "program": "our DFT code", "known_error": "In our tests on over 100 crystals, our DFT code's and VASP's mean charges of an element differed by 0.01 e in the median, and by about 0.3 e at most, in perchlorates, where our DFT code's match a calculation with all the electrons."}, "notes": ["Sites are numbered by element in the order of the structure's list, and are given only where an element's atoms differ by 0.05 e or more.", "A Bader charge is not an oxidation state: in a salt it's usually smaller, and in an alloy it also counts how the atoms share the space.", "Our own script averages the atoms' charges, and gives any maximum of the density on a bond between two like atoms of a non-metal or metalloid to those atoms.", "Electrons between the atoms, as in an electride, count as an atom's unless the density has a maximum there."], "caution": "The crystal's structure or ground state is in some doubt; see the notes after the results.", "structure": {"cell": {"a": 7.914, "c": 15.237}, "sites": [["Ca", "4c", 0, 0, 0], ["Ca", "16l", 0.1763, 0.6763, 0.1459], ["Zn", "8h", 0.3896, 0.8896, 0], ["Al", "4a", 0, 0, 0.25]], "relaxed_in": "r²SCAN", "starting_structure": "a calculated one from the Alexandria database"}, "values": {"mean_charges_e": {"Ca": 1.26, "Zn": -1.67, "Al": -2.97}, "charges_of_unlike_sites_e": {"Ca1": 1.21, "Ca2": 1.27}, "mean_basin_volumes_Å3": {"Ca": 18.1, "Zn": 40.6, "Al": 67.0}}, "ground_state": {"method": "r²SCAN", "program": "our DFT code", "energy_above_hull_meV_per_atom": 0, "magnetic_order": "ferrimagnetic"}, "notes_on_the_results": {"notes": ["The remaining notes are on the crystal's structure and ground state.", "DFT often gives a metal weak moments that the real one lacks, so this one's may not be real."]}, "run_times": {"this_property": ["Our DFT code, r²SCAN single point with Bader charges, 2 runs (16 atoms, 200 k-points, spin-polarised): 55 to 60 s each on 16 vCPUs (AMD EPYC)."]}}